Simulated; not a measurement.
{"formula": "La6Ru2Ga", "space_group": "C2/m", "property": "relaxed structure and formation energy", "method": {"name": "r²SCAN", "program": "our DFT code", "known_error": "On alloys and other crystals with few anions or none in our tests, it missed measured formation enthalpies by 0.05 eV per atom and volumes by 1.5% on average. Its competing phases and elements may have used any of our builds. Put on one zero, their energies agreed within 0.13 meV per atom in nine of ten, but about one magnetic run in fifty ended in another state."}, "notes": ["A learned potential took the relaxation's first steps, and DFT finished it. No distortion of lower symmetry was looked for, except any that an order of spins or orbitals brings, so the crystal may be unstable against one.", "The hull is built from a list of measured and predicted phases of these elements, in the same method. Most of those were relaxed by a learned potential and then loosely by DFT, which in a few left the potential's cell as it was.", "In our tests the cohesive energies of 22 transition metals missed by 0.4 eV per atom on average, and a compound carries its elements' errors in proportion.", "The states at the Fermi level are averaged over about 0.1 eV.", "A label such as La1 counts that element's sites, in the structure's order.", "The formation energy is relative to double hcp La, hcp Ru and α-Ga.", "Our list of phases has no other structure of this formula, so none was compared."], "values": {"formation_energy_eV_per_atom": -0.32, "energy_above_hull_meV_per_atom": 70, "cohesive_energy_eV_per_atom": 4.66, "band_gap_eV": 0.0, "states_at_fermi_level_per_eV_per_atom": 0.95, "unenhanced_sommerfeld_coefficient_mJ_per_K2_per_mol_of_atoms": 2.24, "density_g_per_cm3": 7.23, "volume_Å3_per_atom": 28.19, "magnetic_order": "none", "dimensions_of_bonding": 3, "is_polar": false, "nearest_neighbours_Å": {"La–Ru": 2.45, "La–Ga": 3.15}, "neighbours": {"La1": "4 Ru (2 at 3.12, 1 at 3.16 and 1 at 3.63 Å), 1 Ga at 3.15 Å and 8 La at 3.27 to 3.95 Å", "La2": "1 Ru at 2.45 Å, 3 Ga (2 at 3.38 and 1 at 3.55 Å) and 6 La (2 at 3.71 and 4 at 3.75 Å)", "La3": "4 Ru (1 at 2.96, 2 at 3.16 and 1 at 3.57 Å) and 8 La at 3.27 to 3.95 Å", "Ru": "9 La (1 at 2.45, 6 at 2.96 to 3.16 and 2 at 3.57 to 3.63 Å) and 2 Ru at 3.45 Å", "Ga": "8 La (2 at 3.15, 4 at 3.38 and 2 at 3.55 Å) [cube]"}, "lowest_mixture_of_other_formulas": [{"formula": "La3RuGa", "space_group": "Pnma", "share_of_atoms": 0.556, "formation_energy_eV_per_atom": -0.484, "structure_is_by_analogy": true}, {"formula": "La4Ru", "space_group": "I4_1/amd", "share_of_atoms": 0.278, "formation_energy_eV_per_atom": -0.244, "structure_is_from": "Alexandria"}, {"formula": "La2Ru", "space_group": "Pnma", "share_of_atoms": 0.167, "formation_energy_eV_per_atom": -0.319, "structure_is_from": "OQMD"}], "energy_above_that_mixture_meV_per_atom": 70}, "structure": {"cell": {"a": 10.462, "b": 5.287, "c": 9.271, "beta": 98.23}, "sites": [["La", "4i", 0.0633, 0, 0.3428], ["La", "4i", 0.3104, 0, 0.887], ["La", "4i", 0.3785, 0, 0.3376], ["Ru", "4i", 0.2772, 0, 0.6204], ["Ga", "2a", 0, 0, 0]], "relaxed_in": "r²SCAN", "before_relaxation": {"source": "a calculated one from the Alexandria database", "space_group": "C2/m", "cell": {"a": 10.454, "b": 5.293, "c": 9.318, "beta": 98.39}, "sites": [["La", "4i", 0.0653, 0, 0.3426], ["La", "4i", 0.3117, 0, 0.8903], ["La", "4i", 0.3793, 0, 0.3376], ["Ru", "4i", 0.2748, 0, 0.6176], ["Ga", "2a", 0, 0, 0]]}}, "repeats": [{"of": "relaxation and ground state", "report": ["VASP relaxed La₆Ru₂Ga again in r²SCAN, from our DFT code's structure but with its own starting spins, with VASP's own PAW files and energies of the elements. Our DFT code's values are in brackets.", "It has space group C2/m, with a = 10.272 Å (10.462 Å), b = 5.386 Å (5.287 Å), c = 9.246 Å (9.271 Å), β = 97.73° (98.23°), and no atom shifted by more than 0.074 Å within the cell.", "Formation energy: −0.321 eV per atom (−0.320).", "Volume: 28.16 Å³ per atom (28.19).", "Gap: 0.00 eV (0.00)."], "run_times": {"this_calculation": ["The learned potential PET-OMat, finite-difference Hessian to precondition DFT's relaxation (9 atoms): 9 s on 4 vCPUs (AMD EPYC)."]}}], "notes_on_the_results": {"notes": ["No lower state came from starting with parallel or opposed spins."]}, "run_times": {"relaxation_and_ground_state": ["The learned potential PET-MAD, first guess at the structure, which DFT may not use (9 atoms): 14 s on 4 vCPUs (AMD EPYC).", "Our DFT code, r²SCAN single point, 3 runs (9 atoms): from 16 s (147 k-points, light settings) to 27 s (48 k-points, spin-polarised) on 4 vCPUs (AMD EPYC), summing to 60 s.", "Our DFT code, r²SCAN single point, 15 runs: from 10 s (9 atoms, 147 k-points, spin-polarised, light settings) to 36 s (18 atoms, 80 k-points, spin-polarised, light settings) on 16 vCPUs (AMD EPYC), summing to 4.1 min.", "Our DFT code, r²SCAN relaxation (9 atoms, 160 k-points, 11 steps): 26 s on 16 vCPUs (AMD EPYC).", "Our DFT code, r²SCAN single point with band energies (9 atoms, 180 k-points, bands at 282 k-points): 23 s on 16 vCPUs (AMD EPYC).", "Together these used 84 vCPU-minutes."]}}